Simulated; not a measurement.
{"series": "Loss of NHMe from Mg(NHMe)Z as a radical, in the gas", "what_changes": "the ligand Z, which stays", "about": "These values are gathered from the members' own records, and the series may have further members that aren't given here. A pair of members is compared in the methods that have both. The methods disagree on it if two put it in opposite orders, each by more than any stated margin, and it's otherwise too close to tell if one is within that margin. Signs are counted likewise. A percentage is null where the mean size is within the margin. Agreement between methods doesn't show that they're right.", "quantities": [{"quantity": "the reaction's enthalpy at 298 K, in kJ/mol", "methods_and_checks": ["Single points, in Gaussian bases, on PBE0-D3(BJ) structures, with shared vibrational and spin–orbit terms. CCSD(T) is in a triple-zeta basis, with MP2's correction to quadruple zeta. A member may never have been made. The check that follows covers only the members that are marked as within it. On 36 measured main-group bond enthalpies (nearly all to H, halogens or alkyls, and none of them to Ga or In), ωB97M-V is off by a mean of 10 kJ/mol (3.1%), and passes the marks that were set beforehand."], "members": [{"member": "MgCp(NHMe) (Z = Cp)", "ωB97M-V": 315.1, "PBE0-D3(BJ)": 287.5, "r²SCAN-D4": 281.3, "ωB97M(2)": 300.8, "CCSD(T)": 311.1}, {"member": "MgCl(NHMe) (Z = Cl)", "ωB97M-V": 310.2, "PBE0-D3(BJ)": 284.2, "r²SCAN-D4": 278.3, "ωB97M(2)": 297.7, "CCSD(T)": 309.4}, {"member": "Mg(NHMe)2 (Z = NHMe, methylamido)", "ωB97M-V": 314.1, "PBE0-D3(BJ)": 286.0, "r²SCAN-D4": 279.3, "ωB97M(2)": 301.4, "CCSD(T)": 312.7}], "agreement": {"margin": 4.0, "all methods": {"on_each_member's_sign": {"agree": 3, "disagree": 0}, "on_each_pair's_order": {"agree": 0, "disagree": 0, "too_close_to_tell": 3}}, "PBE0-D3(BJ) against ωB97M-V": {"on_each_member's_sign": {"agree": 3, "disagree": 0}, "on_each_pair's_order": {"agree": 0, "disagree": 0, "too_close_to_tell": 3}, "mean_difference": -27.2, "mean_absolute_difference_as_percent_of_the_mean_size": 8.7, "mean_absolute_difference_in_changes_between_members_as_percent_of_their_mean_size": null}, "r²SCAN-D4 against ωB97M-V": {"on_each_member's_sign": {"agree": 3, "disagree": 0}, "on_each_pair's_order": {"agree": 0, "disagree": 0, "too_close_to_tell": 3}, "mean_difference": -33.5, "mean_absolute_difference_as_percent_of_the_mean_size": 10.7, "mean_absolute_difference_in_changes_between_members_as_percent_of_their_mean_size": null}, "ωB97M(2) against ωB97M-V": {"on_each_member's_sign": {"agree": 3, "disagree": 0}, "on_each_pair's_order": {"agree": 0, "disagree": 0, "too_close_to_tell": 3}, "mean_difference": -13.2, "mean_absolute_difference_as_percent_of_the_mean_size": 4.2, "mean_absolute_difference_in_changes_between_members_as_percent_of_their_mean_size": null}, "CCSD(T) against ωB97M-V": {"on_each_member's_sign": {"agree": 3, "disagree": 0}, "on_each_pair's_order": {"agree": 0, "disagree": 0, "too_close_to_tell": 3}, "mean_difference": -2.07, "mean_absolute_difference_as_percent_of_the_mean_size": 0.7, "mean_absolute_difference_in_changes_between_members_as_percent_of_their_mean_size": null}}}, {"quantity": "the length of the bond that breaks, in Å", "methods_and_checks": ["Relaxed in PBE0-D3(BJ), in the DFT code. On 33 measured gas-phase bond lengths, PBE0-D3(BJ) is off by a mean of 0.009 Å (0.5%), and passes the marks that were set beforehand."], "members": [{"member": "MgCp(NHMe) (Z = Cp)", "PBE0-D3(BJ)": 1.892}, {"member": "MgCl(NHMe) (Z = Cl)", "PBE0-D3(BJ)": 1.878}, {"member": "Mg(NHMe)2 (Z = NHMe, methylamido)", "PBE0-D3(BJ)": 1.89}]}]}